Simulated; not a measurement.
{"material": "Cu(001) on Ga-ended Ti₂GaC(0001) (211 MAX structure)", "family": "metal films on conducting carbides and nitrides", "design": {"metal": "Cu(001)", "substrate": "Ti2GaC(0001):Ga"}, "interface": "Cu(001) on Ga-ended Ti₂GaC(0001) (211 MAX structure)", "metal_structure": "fcc", "model": "A clean film on a clean face, at 0 K. It is strained to a common cell with at least six of its atoms to a layer, and never to a smaller one or a multiple of that, even where the two lattices match, so it usually meets the face at many different sites. The work of adhesion is the work to part them, or twice the metal's surface energy if that is less. The contact angle follows from it by the Young–Dupré equation.", "method": "r²SCAN+rVV10 with PAW at 450 eV, in the DFT code. The learned potential PET-MAD searched for the face's reconstruction and the film's placing, and DFT relaxed the lowest that it found, with the ceramic's lower half held and the film's outer layers rigid. There is no dipole correction. Each material's crystal and surface energy, and an insulator's band edges, were calculated once beforehand, and aren't among this design's timed runs.", "check_against_measurements": {"summary": "The work of adhesion was compared with published wetting, mostly read at second hand (Samsonov 1980, Xiao 1996, Nicholas 1998, Frage 2002, and others). Nearly all is of liquid drops, whose works were divided by 0.78, the median ratio of the liquids' measured tensions to the calculated surface energies. Only six pairs on these crystals were scored, too few for a verdict. Changes between Ag, Cu, Co and Ni on TiN were 0.89 J/m² off, against 1.68 for predicting none. The one change of substrate was 2.7 J/m² off, against a single doubtful angle for Co on ZrN, so the least change is supported only for a change of metal. On TiN and TiC, Ag, Cu, Co and Sn came out 0.5 to 1.2 J/m² too high. Pairs that reacted in the laboratory or were disputed were left out, though some are allowed here, such as Co on TiC. The angle was not scored, and the height is unchecked. Those six are all on the rock salt structure. Two that were found later, Cu on Mo₂C and Ag on Ti₂SnC, were missed by 0.1 and 0.2 J/m². The second was calculated to wet fully, so its value is just twice silver's surface energy. The other structures are unchecked, as are films of Sb, Bi and compounds.", "properties": {"work of adhesion": {"bar": "missed, with an error in a change of 1.30 J/m² where at most 0.45 was allowed, on 4 independent changes where 8 were needed", "least_change_taken_as_resolved": "1.5 J/m²"}}}, "known_limit": "The work to part is the strained film's, while the metal's surface energy is the unstrained one. The contact angle, the cap on the work of adhesion and any interface energy therefore mix the two, and may be biased where the strain changes the film's area by over 5%, as it does in this cell. The size of that bias wasn't calculated.", "warnings": ["This face's ending names its highest atoms, or an ionic crystal's highest cation, which needn't make up its whole outer plane."], "work_of_adhesion_J_per_m2": 3.23, "work_to_part_J_per_m2": 3.23, "work_to_part_before_sides_relax_J_per_m2": 3.32, "work_to_part_by_PET_MAD_J_per_m2": 2.8, "given_back_as_sides_relax_J_per_m2": {"film": 0.05, "ceramic": 0.04}, "contact_angle_degrees": 53, "metal_surface_energy_J_per_m2": 2.02, "ceramic_surface_energy_mean_of_both_faces_J_per_m2": 2.48, "first_layer_above_highest_ceramic_atom_angstrom": 1.87, "first_layer_to_nearest_ceramic_atom": {"Cu–Ti": {"least_angstrom": 4.08, "mean_angstrom": 4.17, "film_atoms": 6, "film_atoms_near_the_least": 6, "near_means_within_angstrom": 0.35}, "Cu–C": {"least_angstrom": 5.27, "mean_angstrom": 5.34, "film_atoms": 6, "film_atoms_near_the_least": 6, "near_means_within_angstrom": 0.35}, "Cu–Ga": {"least_angstrom": 2.39, "mean_angstrom": 2.43, "film_atoms": 6, "film_atoms_near_the_least": 6, "near_means_within_angstrom": 0.35}}, "in_the_top_angstrom_of_a_cell_of_the_bare_face": "1 Ga", "area_angstrom2": 40.6, "film_principal_strains": [0.0529, 0.0131], "angle_as_laid_between_film_shortest_in_plane_bond_and_face_shortest_repeat_degrees": 0.0, "k_mesh": [5, 3, 1], "crystals": ["Ti₂GaC is indexed in P63/mmc, with a = 3.061 Å, c = 13.313 Å, as DFT relaxed it. It started from the Materials Project's entry mp-12537, which PET-MAD relaxed first."], "structure_relaxed_by_PET_MAD": {"cell_angstrom": [[0.0, 5.302, 0.0], [-7.653, 2.651, 0.0], [0.0, 0.0, 29.26]], "elements": ["Ti", "Ti", "Ti", "Ti", "Ti", "C", "C", "C", "C", "C", "Ti", "Ti", "Ti", "Ti", "Ti", "Ga", "Ga", "Ga", "Ga", "Ga", "Ti", "Ti", "Ti", "Ti", "Ti", "C", "C", "C", "C", "C", "Ti", "Ti", "Ti", "Ti", "Ti", "Ga", "Ga", "Ga", "Ga", "Ga", "Cu", "Cu", "Cu", "Cu", "Cu", "Cu", "Cu", "Cu", "Cu", "Cu", "Cu", "Cu", "Cu", "Cu", "Cu", "Cu", "Cu", "Cu", "Cu", "Cu", "Cu", "Cu", "Cu", "Cu"], "positions_angstrom": [[-3.062, 3.534, 5.5], [-4.592, 6.185, 5.5], [-6.123, 3.534, 5.5], [-0.001, 3.534, 5.5], [-1.531, 0.883, 5.5], [-4.593, 2.651, 6.615], [-6.124, 5.302, 6.615], [-0.001, 5.302, 6.615], [-1.532, 2.651, 6.615], [-3.062, 5.302, 6.615], [-4.593, 4.418, 7.781], [-6.124, 7.07, 7.781], [-0.001, 1.767, 7.781], [-1.532, 4.418, 7.781], [-3.062, 1.767, 7.781], [-3.061, 3.535, 9.956], [-4.592, 6.186, 9.956], [-6.122, 3.535, 9.956], [0.0, 3.535, 9.956], [-1.531, 0.884, 9.956], [-4.593, 4.412, 12.142], [-6.117, 7.064, 12.142], [0.001, 1.767, 12.141], [-1.529, 4.414, 12.135], [-3.058, 1.767, 12.141], [-4.594, 2.645, 13.292], [-6.116, 5.296, 13.292], [-7.654, 7.942, 13.28], [-1.528, 2.657, 13.292], [-3.056, 5.292, 13.281], [-3.069, 3.533, 14.43], [-4.567, 6.175, 14.432], [-6.144, 3.524, 14.431], [-7.641, 6.184, 14.429], [-1.529, 0.879, 14.42], [-4.87, 4.484, 16.633], [-5.847, 7.133, 16.633], [-0.121, 1.78, 16.657], [-1.528, 4.51, 16.536], [-2.942, 1.776, 16.658], [-1.532, 5.872, 18.517], [-1.532, 8.444, 18.516], [-4.055, 8.456, 18.524], [-6.593, 8.514, 18.517], [-4.124, 5.864, 18.518], [-6.662, 11.107, 18.525], [-0.265, 4.514, 20.239], [-0.249, 7.15, 20.271], [-2.815, 7.15, 20.271], [-5.38, 7.159, 20.264], [-2.8, 9.816, 20.238], [-5.338, 9.81, 20.264], [-1.533, 5.831, 21.98], [-1.533, 8.482, 21.98], [-4.084, 8.482, 21.98], [-6.635, 8.482, 21.98], [-4.084, 5.831, 21.98], [-6.635, 11.134, 21.98], [-0.258, 4.506, 23.76], [-0.258, 7.157, 23.76], [-2.809, 7.157, 23.76], [-5.36, 7.157, 23.76], [-2.809, 9.808, 23.76], [-5.36, 9.808, 23.76]]}, "structure_relaxed_by_DFT": {"cell_angstrom": [[0.0, 5.302, 0.0], [-7.653, 2.651, 0.0], [0.0, 0.0, 29.26]], "elements": ["Ti", "Ti", "Ti", "Ti", "Ti", "C", "C", "C", "C", "C", "Ti", "Ti", "Ti", "Ti", "Ti", "Ga", "Ga", "Ga", "Ga", "Ga", "Ti", "Ti", "Ti", "Ti", "Ti", "C", "C", "C", "C", "C", "Ti", "Ti", "Ti", "Ti", "Ti", "Ga", "Ga", "Ga", "Ga", "Ga", "Cu", "Cu", "Cu", "Cu", "Cu", "Cu", "Cu", "Cu", "Cu", "Cu", "Cu", "Cu", "Cu", "Cu", "Cu", "Cu", "Cu", "Cu", "Cu", "Cu", "Cu", "Cu", "Cu", "Cu"], "positions_angstrom": [[-3.062, 3.534, 5.5], [-4.592, 6.185, 5.5], [-6.123, 3.534, 5.5], [-0.001, 3.534, 5.5], [-1.531, 0.883, 5.5], [-4.593, 2.651, 6.615], [-6.124, 5.302, 6.615], [-0.001, 5.302, 6.615], [-1.532, 2.651, 6.615], [-3.062, 5.302, 6.615], [-4.593, 4.418, 7.781], [-6.124, 7.07, 7.781], [-0.001, 1.767, 7.781], [-1.532, 4.418, 7.781], [-3.062, 1.767, 7.781], [-3.061, 3.535, 9.956], [-4.592, 6.186, 9.956], [-6.122, 3.535, 9.956], [0.0, 3.535, 9.956], [-1.531, 0.884, 9.956], [-4.591, 4.41, 12.148], [-6.12, 7.061, 12.148], [-0.0, 1.763, 12.149], [-1.529, 4.407, 12.148], [-3.058, 1.763, 12.149], [-4.593, 2.642, 13.286], [-6.118, 5.293, 13.286], [-7.654, 7.938, 13.28], [-1.529, 2.651, 13.294], [-3.058, 5.287, 13.28], [-3.076, 3.521, 14.444], [-4.571, 6.17, 14.43], [-6.14, 3.519, 14.431], [-7.635, 6.171, 14.444], [-1.528, 0.873, 14.425], [-4.818, 4.482, 16.599], [-5.877, 7.132, 16.606], [-0.102, 1.778, 16.635], [-1.521, 4.475, 16.551], [-2.953, 1.774, 16.636], [-1.533, 5.912, 18.5], [-1.534, 8.46, 18.544], [-4.03, 8.487, 18.51], [-6.573, 8.54, 18.494], [-4.149, 5.893, 18.494], [-6.692, 11.138, 18.509], [-0.265, 4.548, 20.212], [-0.242, 7.164, 20.243], [-2.826, 7.163, 20.244], [-5.386, 7.183, 20.229], [-2.803, 9.851, 20.211], [-5.335, 9.835, 20.228], [-1.534, 5.852, 21.926], [-1.534, 8.503, 21.926], [-4.085, 8.503, 21.926], [-6.636, 8.503, 21.926], [-4.085, 5.852, 21.926], [-6.636, 11.154, 21.926], [-0.258, 4.527, 23.706], [-0.258, 7.178, 23.706], [-2.809, 7.178, 23.706], [-5.36, 7.178, 23.706], [-2.809, 9.829, 23.706], [-5.36, 9.829, 23.706]]}, "run_times": ["search of a film's placings with PET-MAD (64 atoms): 35 s on 16 vCPUs (AMD EPYC).", "r²SCAN+rVV10 relaxation of a slab, 5 runs (24 to 64 atoms): 40 to 392 s each on 16 vCPUs (Intel Xeon)."]}